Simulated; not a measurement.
{"material": "Ta₂C on AlGaAs₂(001)", "family": "metallic compounds on III–V and II–VI semiconductors", "design": {"semiconductor": "AlGaAs2", "face": "(001)", "contact": "Ta2C"}, "name": "Ta₂C on AlGaAs₂(001)", "semiconductor": "AlGaAs2", "semiconductor_face": "(001)", "contact": "Ta2C", "contact_structure": "relaxed from COD 8101059", "contact_space_group": "P-3m1", "spin": "none, so any magnetic order is left out", "terminating_element": null, "segregated_element": null, "method": "Periodic cells of alternating semiconductor and contact, each with two interfaces and its own orientation of the contact, which takes the strain. The learned potential PET-MAD chose each cell's endings and arrangement. Our DFT code then relaxed all but the semiconductor's middle in r²SCAN (PAW, 480 eV). A barrier joins r²SCAN's Fermi level to the bulk's HSE06 band edges through the electrostatic potential in that middle, with spin–orbit coupling in the valence edge. It and the interface energy are means of the cell's two interfaces. The interface energy is against the bulk semiconductor and the strained contact, whose strain energy is the learned potential's, at the chemical potentials given, which are in the middle of any range that is left free, and against the pure element for any added atoms. That with no reservoir has each cell at the potentials that favour it least, of those that the two crystals allow with the difference between the two mixed elements held as given. A relaxation has settled once its forces are under 0.12 eV/Å and the next step promises under 0.03 eV, or once they are under 0.35 eV/Å and two steps have gained under 0.03 eV.", "check_against_measurements": {"summary": "This method failed its comparison with measurements on such contacts. Against 47 published barriers of cleanly laid contacts on III–V crystals, nearly all pure metals and two on an antimony-covered face, it was 0.30 eV off (root mean square), and 0.19 eV too low on average. The difference between two contacts on one crystal was 0.22 eV off, which is worse than the 0.17 eV of predicting none, though the difference between two semiconductors under one metal did beat that. These compounds, the ordered alloys and interface energies are unchecked. So these values are this method's, and aren't known to be a real contact's.", "properties": {}}, "notes": ["arsenic's chemical potential is against its layers as r²SCAN relaxed them, which lie much further apart than in grey arsenic", "every interface is clean and at 0 K; the search lets the outer 3 to 4 Å of each crystal mix, which for a reactive metal can take up most or all of the contact, as that may be only 11 Å thick", "the search is short and can miss the lowest arrangement, and the barriers have no image lowering or band bending", "the k-mesh is shifted to leave out the zone's centre, so states at a band's very edge aren't sampled; a negative barrier means that the Fermi level lies in the band, and its size is rough", "VASP supplied the band edges' small steps from the k-mesh to the true extrema, and the spin–orbit shift", "the two mixed elements' chemical potentials differ as the energies of formation of AlAs and GaAs do, or as nearly as the contact allows", "AlGaAs₂ is an ordered crystal, which stands for the alloy with equal parts", "a parent compound's calculated gap is 0.2 to 0.4 eV too narrow, so this crystal's is probably narrower than the real alloy's"], "caution": "Some of these results are doubtful; see the notes after them.", "electron_barrier_eV": 0.75, "hole_barrier_eV": 0.99, "hse06_band_gap_eV": 1.74, "interface_energy_J_per_m2": 1.33, "interface_energy_with_no_reservoir_J_per_m2": 1.63, "values_are": "means over the cells", "cells_without_a_result": 0, "barrier_standard_error_eV": 0.1, "barrier_standard_error_is": "from the 0.14 eV by which such a contact's cells usually scatter", "chemical_potentials_against_the_elements_eV": {"Al": -0.79, "Ga": -0.45, "As": -0.45, "Ta": -0.55, "C": -1.1}, "cells": [{"contact_face": "(0001)", "contact_strains_percent": [5.4, 1.4], "area_angstrom2": 80.6, "formula": "C27Al20As47Ga20Ta54", "electron_barrier_eV": 0.67, "hole_barrier_eV": 1.06, "interface_energy_J_per_m2": 1.2, "rough_electron_barriers_at_the_semiconductors_upper_and_lower_faces_from_the_field_in_its_middle_eV": [0.82, 0.53], "k_mesh": [6, 2, 1], "largest_force_eV_per_angstrom": 0.102, "relaxation_settled": true, "thickest_mixed_layer_angstrom": 0.0, "contact_atoms": 81, "contact_atoms_over_3.6_angstrom_from_the_semiconductors": 47, "structure_from_the_learned_potential": {"lattice_angstrom": [[4.015, 4.015, 0.0], [-12.044, 8.029, 0.0], [3.953, -2.008, 38.821]], "species": ["Ta", "Ta", "Ta", "Ta", "Ta", "Ta", "Ta", "Ta", "Ta", "C", "C", "C", "C", "C", "C", "C", "C", "C", "Ta", "Ta", "Ta", "Ta", "Ta", "Ta", "Ta", "Ta", "Ta", "As", "As", "As", "As", "As", "As", "Al", "Al", "Al", "Al", "Al", "As", "As", "As", "As", "As", "Ga", "Ga", "Ga", "Ga", "Ga", "As", "As", "As", "As", "As", "Al", "Al", "Al", "Al", "Al", "As", "As", "As", "As", "As", "Ga", "Ga", "Ga", "Ga", "Ga", "As", "As", "As", "As", "As", "Al", "Al", "Al", "Al", "Al", "As", "As", "As", "As", "As", "Ga", "Ga", "Ga", "Ga", "Ga", "As", "As", "As", "As", "As", "Al", "Al", "Al", "Al", "Al", "As", "As", "As", "As", "As", "Ga", "Ga", "Ga", "Ga", "Ga", "As", "As", "As", "As", "As", "As", "Ta", "Ta", "Ta", "Ta", "Ta", "Ta", "Ta", "Ta", "Ta", "C", "C", "C", "C", "C", "C", "C", "C", "C", "Ta", "Ta", "Ta", "Ta", "Ta", "Ta", "Ta", "Ta", "Ta", "Ta", "Ta", "Ta", "Ta", "Ta", "Ta", "Ta", "Ta", "Ta", "C", "C", "C", "C", "C", "C", "C", "C", "C", "Ta", "Ta", "Ta", "Ta", "Ta", "Ta", "Ta", "Ta", "Ta"], "cartesian_positions_angstrom": [[-0.59, 6.17, -15.856], [0.788, 0.87, -15.846], [-3.712, 5.295, -15.843], [1.67, 3.986, -15.845], [-1.449, 3.058, -15.838], [-8.997, 6.639, -15.814], [-5.873, 7.556, -15.811], [-2.798, 8.428, -15.801], [-8.139, 9.78, -15.786], [-1.932, 4.818, -14.674], [1.208, 5.764, -14.633], [-5.049, 3.946, -14.625], [-9.473, 8.462, -14.61], [3.443, 3.556, -14.614], [-6.301, 9.323, -14.602], [0.336, 2.65, -14.6], [-4.09, 7.071, -14.58], [-7.205, 6.212, -14.574], [-6.747, 11.16, -13.515], [-3.271, 3.526, -13.505], [-2.308, 6.573, -13.462], [-7.653, 7.976, -13.432], [-0.131, 4.442, -13.434], [-1.0, 1.258, -13.434], [-5.439, 5.757, -13.42], [2.055, 2.234, -13.413], [-4.533, 8.869, -13.334], [-9.028, 6.857, -11.628], [-11.277, 8.756, -11.588], [1.568, 4.201, -11.463], [-2.354, 8.162, -11.445], [-5.965, 7.719, -11.432], [-1.933, 4.145, -11.414], [1.926, 2.192, -10.045], [-2.024, 6.115, -9.985], [-1.953, 2.127, -9.974], [-6.012, 5.922, -9.816], [-5.896, 9.643, -9.815], [-8.047, 10.022, -8.679], [0.008, 6.097, -8.595], [-3.973, 6.022, -8.501], [0.003, 2.092, -8.507], [-7.986, 5.926, -8.372], [-12.043, 8.037, -7.169], [-0.011, 4.09, -7.099], [-8.077, 8.05, -7.118], [-3.982, 4.012, -7.09], [-3.989, 7.969, -6.972], [-10.065, 8.029, -5.698], [-1.957, 8.016, -5.643], [-6.06, 8.029, -5.675], [2.021, 4.021, -5.71], [-1.997, 4.025, -5.665], [-6.022, 10.037, -4.256], [-2.007, 6.022, -4.256], [-6.022, 6.022, -4.256], [-10.037, 10.037, -4.256], [-2.007, 2.007, -4.256], [-8.029, 6.022, -2.844], [0.0, 6.022, -2.844], [-4.015, 6.022, -2.844], [-8.029, 10.037, -2.844], [0.0, 2.007, -2.844], [-8.029, 8.029, -1.422], [-4.015, 4.015, -1.422], [-4.015, 8.029, -1.422], [0.0, 0.0, -1.422], [0.0, 4.015, -1.422], [-10.037, 8.029, 0.0], [-2.007, 8.029, 0.0], [-6.022, 8.029, 0.0], [2.007, 4.015, 0.0], [-2.007, 4.015, 0.0], [-6.022, 10.037, 1.411], [-2.007, 6.022, 1.411], [-6.022, 6.022, 1.411], [-10.037, 10.037, 1.411], [-2.007, 2.007, 1.411], [-8.029, 6.022, 2.822], [0.0, 6.022, 2.822], [-4.015, 6.022, 2.822], [-8.029, 10.037, 2.822], [0.0, 2.007, 2.822], [-8.029, 8.029, 4.245], [-4.015, 4.015, 4.245], [-4.015, 8.029, 4.245], [0.0, 0.0, 4.245], [0.0, 4.015, 4.245], [-10.016, 8.054, 5.734], [-2.009, 7.995, 5.631], [-6.038, 8.051, 5.706], [2.023, 4.001, 5.677], [-2.019, 4.024, 5.644], [-5.989, 5.97, 7.002], [-2.046, 6.01, 7.054], [-1.945, 2.022, 7.035], [-6.052, 10.064, 7.155], [1.932, 2.052, 7.178], [-0.012, 6.007, 8.374], [-7.955, 5.801, 8.428], [-4.054, 5.931, 8.513], [-0.051, 1.838, 8.54], [-8.044, 10.094, 8.703], [-7.796, 7.861, 9.614], [-0.056, 3.956, 9.678], [-3.989, 3.885, 9.875], [-3.949, 7.883, 9.962], [-7.804, 10.951, 11.024], [-1.977, 3.979, 11.334], [-1.979, 7.507, 11.36], [-5.982, 8.032, 11.391], [0.806, 1.443, 11.455], [1.57, 4.658, 11.44], [-9.15, 7.34, 11.523], [0.275, 3.288, 13.29], [-6.36, 9.955, 13.3], [3.386, 4.224, 13.3], [-4.137, 7.755, 13.334], [-1.979, 5.609, 13.337], [-2.838, 2.409, 13.336], [-7.303, 6.906, 13.371], [-9.548, 9.108, 13.395], [-5.057, 4.675, 13.422], [-1.089, 1.971, 14.498], [-0.191, 5.112, 14.5], [-10.856, 7.773, 14.506], [-4.612, 9.539, 14.52], [2.031, 2.882, 14.512], [-5.479, 6.464, 14.536], [-7.725, 8.645, 14.533], [-3.276, 4.237, 14.542], [-2.361, 7.384, 14.587], [-8.188, 10.46, 15.697], [-1.502, 3.773, 15.725], [1.594, 4.64, 15.728], [0.695, 1.529, 15.729], [-6.845, 5.134, 15.753], [-5.943, 8.23, 15.75], [-9.093, 7.322, 15.748], [-0.583, 6.897, 15.754], [-3.694, 6.031, 15.762], [-5.064, 4.658, 18.171], [-1.944, 5.548, 18.164], [-7.297, 6.884, 18.163], [-4.172, 7.778, 18.171], [-9.538, 9.106, 18.144], [-6.409, 10.003, 18.151], [0.275, 3.311, 18.147], [3.394, 4.204, 18.142], [-2.845, 2.423, 18.157], [-5.511, 6.441, 19.379], [-2.388, 7.333, 19.38], [-7.75, 8.667, 19.36], [-4.624, 9.561, 19.371], [2.058, 2.864, 19.354], [-10.878, 7.772, 19.354], [-0.166, 5.098, 19.369], [-1.063, 1.972, 19.36], [-3.283, 4.21, 19.376], [-3.726, 5.994, 20.591], [-0.609, 6.885, 20.588], [-5.968, 8.223, 20.58], [-6.852, 5.106, 20.586], [-8.203, 10.449, 20.561], [-9.093, 7.327, 20.567], [1.611, 4.644, 20.569], [0.716, 1.522, 20.561], [-1.504, 3.756, 20.579]]}, "structure_relaxed_in_r2scan": {"lattice_angstrom": [[4.015, 4.015, 0.0], [-12.044, 8.029, 0.0], [4.03, -1.91, 38.833]], "species": ["Ta", "Ta", "Ta", "Ta", "Ta", "Ta", "Ta", "Ta", "Ta", "C", "C", "C", "C", "C", "C", "C", "C", "C", "Ta", "Ta", "Ta", "Ta", "Ta", "Ta", "Ta", "Ta", "Ta", "As", "As", "As", "As", "As", "As", "Al", "Al", "Al", "Al", "Al", "As", "As", "As", "As", "As", "Ga", "Ga", "Ga", "Ga", "Ga", "As", "As", "As", "As", "As", "Al", "Al", "Al", "Al", "Al", "As", "As", "As", "As", "As", "Ga", "Ga", "Ga", "Ga", "Ga", "As", "As", "As", "As", "As", "Al", "Al", "Al", "Al", "Al", "As", "As", "As", "As", "As", "Ga", "Ga", "Ga", "Ga", "Ga", "As", "As", "As", "As", "As", "Al", "Al", "Al", "Al", "Al", "As", "As", "As", "As", "As", "Ga", "Ga", "Ga", "Ga", "Ga", "As", "As", "As", "As", "As", "As", "Ta", "Ta", "Ta", "Ta", "Ta", "Ta", "Ta", "Ta", "Ta", "C", "C", "C", "C", "C", "C", "C", "C", "C", "Ta", "Ta", "Ta", "Ta", "Ta", "Ta", "Ta", "Ta", "Ta", "Ta", "Ta", "Ta", "Ta", "Ta", "Ta", "Ta", "Ta", "Ta", "C", "C", "C", "C", "C", "C", "C", "C", "C", "Ta", "Ta", "Ta", "Ta", "Ta", "Ta", "Ta", "Ta", "Ta"], "cartesian_positions_angstrom": [[-0.588, 6.154, -15.83], [0.792, 0.846, -15.827], [-3.701, 5.266, -15.836], [1.651, 3.954, -15.811], [-1.452, 3.024, -15.805], [-8.997, 6.634, -15.778], [-5.874, 7.529, -15.787], [-2.801, 8.406, -15.753], [-8.134, 9.758, -15.786], [-1.948, 4.782, -14.659], [1.189, 5.731, -14.615], [-5.044, 3.928, -14.603], [-9.482, 8.438, -14.601], [3.429, 3.543, -14.614], [-6.3, 9.308, -14.61], [0.34, 2.609, -14.589], [-4.08, 7.056, -14.57], [-7.203, 6.19, -14.534], [-6.792, 11.096, -13.464], [-3.3, 3.47, -13.439], [-2.326, 6.474, -13.386], [-7.647, 7.998, -13.408], [-0.167, 4.397, -13.396], [-1.014, 1.239, -13.421], [-5.386, 5.742, -13.387], [2.081, 2.183, -13.366], [-4.528, 8.865, -13.316], [-9.014, 6.852, -11.627], [-11.324, 8.734, -11.562], [1.54, 4.22, -11.452], [-2.416, 8.194, -11.451], [-5.965, 7.754, -11.407], [-1.965, 4.152, -11.354], [1.994, 2.174, -10.114], [-2.034, 6.146, -10.002], [-1.946, 2.125, -9.974], [-6.015, 5.932, -9.824], [-5.917, 9.666, -9.805], [-8.044, 10.037, -8.64], [0.007, 6.112, -8.589], [-3.978, 6.04, -8.493], [0.051, 2.089, -8.533], [-7.986, 5.952, -8.367], [-12.037, 8.061, -7.159], [-0.013, 4.086, -7.122], [-8.065, 8.062, -7.102], [-3.982, 4.021, -7.09], [-3.99, 7.985, -6.98], [-10.06, 8.03, -5.685], [-1.959, 8.02, -5.64], [-6.052, 8.032, -5.664], [2.015, 4.027, -5.708], [-1.993, 4.026, -5.666], [-6.022, 10.037, -4.256], [-2.007, 6.022, -4.256], [-6.022, 6.022, -4.256], [-10.037, 10.037, -4.256], [-2.007, 2.007, -4.256], [-8.029, 6.022, -2.844], [0.0, 6.022, -2.844], [-4.015, 6.022, -2.844], [-8.029, 10.037, -2.844], [0.0, 2.007, -2.844], [-8.029, 8.029, -1.422], [-4.015, 4.015, -1.422], [-4.015, 8.029, -1.422], [0.0, 0.0, -1.422], [0.0, 4.015, -1.422], [-10.037, 8.029, 0.0], [-2.007, 8.029, 0.0], [-6.022, 8.029, 0.0], [2.007, 4.015, 0.0], [-2.007, 4.015, 0.0], [-6.022, 10.037, 1.411], [-2.007, 6.022, 1.411], [-6.022, 6.022, 1.411], [-10.037, 10.037, 1.411], [-2.007, 2.007, 1.411], [-8.029, 6.022, 2.822], [0.0, 6.022, 2.822], [-4.015, 6.022, 2.822], [-8.029, 10.037, 2.822], [0.0, 2.007, 2.822], [-8.029, 8.029, 4.245], [-4.015, 4.015, 4.245], [-4.015, 8.029, 4.245], [0.0, 0.0, 4.245], [0.0, 4.015, 4.245], [-10.025, 8.048, 5.717], [-2.009, 7.996, 5.62], [-6.045, 8.054, 5.692], [2.016, 3.987, 5.661], [-2.024, 4.012, 5.63], [-6.004, 5.974, 6.996], [-2.057, 6.003, 7.039], [-1.951, 2.006, 7.025], [-6.064, 10.061, 7.159], [1.909, 2.038, 7.176], [-0.023, 5.965, 8.35], [-7.971, 5.79, 8.416], [-4.063, 5.95, 8.484], [-0.072, 1.803, 8.527], [-8.07, 10.088, 8.697], [-7.78, 7.855, 9.606], [-0.108, 3.916, 9.707], [-4.027, 3.883, 9.807], [-3.921, 7.878, 9.99], [-7.988, 10.902, 11.085], [-2.06, 3.972, 11.303], [-1.934, 7.494, 11.349], [-5.99, 8.031, 11.382], [0.827, 1.427, 11.466], [1.556, 4.629, 11.427], [-9.117, 7.306, 11.538], [0.299, 3.268, 13.289], [-6.337, 9.944, 13.298], [3.386, 4.234, 13.317], [-4.082, 7.757, 13.305], [-1.974, 5.61, 13.289], [-2.825, 2.39, 13.331], [-7.278, 6.871, 13.378], [-9.55, 9.068, 13.397], [-5.02, 4.742, 13.38], [-1.087, 1.964, 14.516], [-0.169, 5.109, 14.492], [-10.867, 7.753, 14.532], [-4.599, 9.541, 14.543], [2.041, 2.869, 14.525], [-5.455, 6.468, 14.571], [-7.711, 8.627, 14.536], [-3.278, 4.237, 14.534], [-2.344, 7.383, 14.575], [-8.19, 10.449, 15.706], [-1.485, 3.773, 15.692], [1.603, 4.634, 15.736], [0.699, 1.518, 15.731], [-6.838, 5.131, 15.756], [-5.924, 8.229, 15.745], [-9.094, 7.311, 15.763], [-0.573, 6.896, 15.737], [-3.682, 6.016, 15.774], [-5.015, 4.685, 18.178], [-1.897, 5.572, 18.171], [-7.258, 6.908, 18.179], [-4.127, 7.804, 18.185], [-9.503, 9.127, 18.155], [-6.368, 10.022, 18.162], [0.316, 3.334, 18.16], [3.433, 4.225, 18.156], [-2.797, 2.445, 18.164], [-5.466, 6.464, 19.396], [-2.343, 7.356, 19.397], [-7.708, 8.69, 19.377], [-4.58, 9.587, 19.389], [2.097, 2.89, 19.373], [-10.836, 7.794, 19.372], [-0.122, 5.122, 19.382], [-1.019, 1.996, 19.379], [-3.238, 4.235, 19.386], [-3.673, 6.02, 20.613], [-0.554, 6.912, 20.61], [-5.92, 8.25, 20.602], [-6.796, 5.131, 20.608], [-8.158, 10.47, 20.583], [-9.047, 7.353, 20.589], [1.653, 4.67, 20.593], [0.761, 1.542, 20.588], [-1.462, 3.782, 20.6]]}}, {"contact_face": "(0001)", "contact_strains_percent": [1.5, -5.2], "area_angstrom2": 96.7, "formula": "C36Al24As56Ga24Ta72", "electron_barrier_eV": 0.83, "hole_barrier_eV": 0.91, "interface_energy_J_per_m2": 1.45, "k_mesh": [4, 4, 1], "largest_force_eV_per_angstrom": 0.047, "relaxation_settled": true, "thickest_mixed_layer_angstrom": 0.0, "contact_atoms": 108, "contact_atoms_over_3.6_angstrom_from_the_semiconductors": 75, "structure_from_the_learned_potential": {"lattice_angstrom": [[4.015, 8.029, 0.0], [-8.029, 8.029, 0.0], [5.132, 0.356, 39.304]], "species": ["Ta", "Ta", "Ta", "Ta", "Ta", "Ta", "Ta", "Ta", "Ta", "Ta", "Ta", "Ta", "C", "C", "C", "C", "C", "C", "C", "C", "C", "C", "C", "C", "Ta", "Ta", "Ta", "Ta", "Ta", "Ta", "Ta", "Ta", "Ta", "Ta", "Ta", "Ta", "As", "As", "As", "As", "As", "As", "As", "As", "Al", "Al", "Al", "Al", "Al", "Al", "As", "As", "As", "As", "As", "As", "Ga", "Ga", "Ga", "Ga", "Ga", "Ga", "As", "As", "As", "As", "As", "As", "Al", "Al", "Al", "Al", "Al", "Al", "As", "As", "As", "As", "As", "As", "Ga", "Ga", "Ga", "Ga", "Ga", "Ga", "As", "As", "As", "As", "As", "As", "Al", "Al", "Al", "Al", "Al", "Al", "As", "As", "As", "As", "As", "As", "Ga", "Ga", "Ga", "Ga", "Ga", "Ga", "As", "As", "As", "As", "As", "As", "Al", "Al", "Al", "Al", "Al", "Al", "As", "As", "As", "As", "As", "As", "Ga", "Ga", "Ga", "Ga", "Ga", "Ga", "As", "As", "As", "As", "As", "As", "Ta", "Ta", "Ta", "Ta", "Ta", "Ta", "Ta", "Ta", "Ta", "Ta", "Ta", "Ta", "C", "C", "C", "C", "C", "C", "C", "C", "C", "C", "C", "C", "Ta", "Ta", "Ta", "Ta", "Ta", "Ta", "Ta", "Ta", "Ta", "Ta", "Ta", "Ta", "Ta", "Ta", "Ta", "Ta", "Ta", "Ta", "Ta", "Ta", "Ta", "Ta", "Ta", "Ta", "C", "C", "C", "C", "C", "C", "C", "C", "C", "C", "C", "C", "Ta", "Ta", "Ta", "Ta", "Ta", "Ta", "Ta", "Ta", "Ta", "Ta", "Ta", "Ta"], "cartesian_positions_angstrom": [[-0.74, 5.568, -15.956], [2.284, 5.539, -15.944], [-3.743, 5.577, -15.935], [3.633, 8.236, -15.936], [0.607, 8.247, -15.934], [-2.729, 13.579, -15.92], [-2.073, 2.874, -15.924], [-5.401, 8.247, -15.904], [-2.405, 8.26, -15.902], [0.942, 2.866, -15.906], [-1.066, 10.907, -15.896], [-4.074, 10.899, -15.876], [0.717, 6.449, -14.699], [-0.604, 3.778, -14.69], [-4.285, 14.457, -14.681], [-2.29, 6.494, -14.664], [-3.602, 3.789, -14.672], [-5.288, 6.467, -14.647], [-5.619, 11.796, -14.644], [-2.601, 11.806, -14.629], [2.077, 9.126, -14.624], [-6.962, 9.136, -14.598], [-0.929, 9.153, -14.59], [-3.949, 9.156, -14.557], [2.191, 7.323, -13.463], [-2.129, 4.711, -13.439], [0.848, 4.664, -13.416], [-6.866, 7.356, -13.416], [-0.8, 7.386, -13.404], [-1.105, 12.707, -13.387], [-3.841, 7.399, -13.353], [-4.148, 12.672, -13.351], [-0.507, 2.023, -13.322], [0.565, 10.069, -13.312], [-5.527, 10.056, -13.289], [-2.457, 10.065, -13.283], [3.597, 8.101, -11.383], [0.685, 8.071, -11.371], [-3.534, 3.962, -11.346], [-0.585, 3.947, -11.353], [-2.317, 8.02, -11.288], [-5.484, 8.021, -11.284], [-2.557, 12.079, -11.264], [-5.705, 12.083, -11.258], [1.999, 10.052, -10.264], [-2.03, 5.818, -10.064], [2.062, 6.229, -10.009], [-2.08, 10.054, -9.859], [-5.95, 10.036, -9.853], [-5.995, 6.025, -9.815], [-0.047, 2.012, -8.583], [0.0, 6.022, -8.596], [0.04, 10.03, -8.582], [-3.958, 5.975, -8.483], [-4.026, 14.117, -8.475], [-4.014, 10.04, -8.403], [0.004, 4.014, -7.148], [-0.012, 8.031, -7.149], [0.011, 11.982, -7.087], [-0.01, 0.072, -7.076], [-4.001, 7.991, -7.045], [-4.024, 12.092, -7.044], [-1.995, 12.046, -5.666], [-6.028, 8.029, -5.664], [1.983, 4.02, -5.673], [1.985, 8.034, -5.683], [-1.989, 4.009, -5.682], [-1.983, 8.024, -5.669], [-2.007, 10.037, -4.256], [-6.022, 6.022, -4.256], [-6.022, 10.037, -4.256], [2.007, 6.022, -4.256], [2.007, 10.037, -4.256], [-2.007, 6.022, -4.256], [0.0, 10.037, -2.844], [-4.015, 6.022, -2.844], [-4.015, 10.037, -2.844], [-4.015, 14.051, -2.844], [0.0, 2.007, -2.844], [0.0, 6.022, -2.844], [0.0, 12.044, -1.422], [-4.015, 8.029, -1.422], [-4.015, 12.044, -1.422], [0.0, 0.0, -1.422], [0.0, 4.015, -1.422], [0.0, 8.029, -1.422], [-2.007, 12.044, 0.0], [-6.022, 8.029, 0.0], [2.007, 4.015, 0.0], [2.007, 8.029, 0.0], [-2.007, 4.015, 0.0], [-2.007, 8.029, 0.0], [-2.007, 10.037, 1.411], [-6.022, 6.022, 1.411], [-6.022, 10.037, 1.411], [2.007, 6.022, 1.411], [2.007, 10.037, 1.411], [-2.007, 6.022, 1.411], [0.0, 10.037, 2.822], [-4.015, 6.022, 2.822], [-4.015, 10.037, 2.822], [-4.015, 14.051, 2.822], [0.0, 2.007, 2.822], [0.0, 6.022, 2.822], [0.0, 12.044, 4.245], [-4.015, 8.029, 4.245], [-4.015, 12.044, 4.245], [0.0, 0.0, 4.245], [0.0, 4.015, 4.245], [0.0, 8.029, 4.245], [-2.014, 12.093, 5.662], [-6.025, 8.033, 5.686], [1.999, 3.978, 5.71], [2.01, 8.021, 5.673], [-1.989, 3.921, 5.674], [-2.008, 8.052, 5.656], [-2.0, 5.981, 6.946], [-2.019, 10.092, 7.031], [2.11, 6.018, 7.073], [-2.128, 14.079, 7.117], [-6.037, 9.996, 7.156], [-1.969, 1.936, 7.169], [-3.984, 6.014, 8.344], [-0.012, 6.017, 8.34], [-0.034, 10.117, 8.499], [-3.982, 10.153, 8.522], [-4.055, 14.382, 8.595], [0.016, 1.867, 8.715], [-3.807, 8.034, 9.67], [-0.133, 8.022, 9.689], [-0.008, 4.051, 9.764], [-4.058, 12.312, 9.772], [-4.018, 4.132, 9.896], [0.005, 0.866, 11.057], [-2.07, 12.346, 11.281], [-1.938, 4.15, 11.303], [-1.96, 7.684, 11.33], [1.909, 4.215, 11.328], [1.485, 7.661, 11.401], [-5.355, 7.679, 11.437], [-0.096, 3.162, 13.294], [-1.799, 5.861, 13.3], [-4.847, 5.845, 13.336], [1.264, 5.841, 13.341], [-0.422, 8.515, 13.348], [-3.767, 13.828, 13.366], [-3.476, 8.511, 13.364], [-3.098, 3.157, 13.399], [-5.138, 11.159, 13.427], [2.618, 8.542, 13.429], [-6.515, 8.55, 13.436], [-2.115, 11.144, 13.461], [-0.314, 6.75, 14.594], [-3.34, 6.738, 14.598], [-6.359, 6.726, 14.624], [2.701, 6.74, 14.624], [-1.647, 4.056, 14.625], [1.362, 4.045, 14.645], [-0.652, 12.077, 14.644], [-3.657, 12.085, 14.65], [1.041, 9.412, 14.651], [-1.984, 9.369, 14.661], [-5.014, 9.4, 14.686], [0.015, 1.43, 14.714], [-0.187, 4.967, 15.874], [-3.201, 4.962, 15.884], [-1.869, 7.617, 15.904], [-5.206, 12.988, 15.912], [-4.884, 7.614, 15.914], [1.14, 7.63, 15.918], [-2.192, 12.973, 15.927], [-1.528, 2.297, 15.93], [-0.523, 10.292, 15.932], [-3.88, 15.654, 15.936], [-3.535, 10.289, 15.946], [-6.551, 10.321, 15.956], [2.65, 8.556, 18.372], [-3.704, 13.906, 18.372], [-2.03, 11.224, 18.372], [-0.358, 8.55, 18.37], [1.314, 5.876, 18.364], [-5.042, 11.231, 18.373], [-3.369, 8.548, 18.373], [-1.695, 5.872, 18.361], [-0.028, 3.204, 18.373], [-6.382, 8.552, 18.375], [-4.704, 5.872, 18.369], [-3.037, 3.2, 18.368], [1.101, 9.453, 19.655], [2.773, 6.776, 19.65], [-3.581, 12.126, 19.65], [-1.906, 9.448, 19.655], [-0.235, 6.772, 19.65], [1.435, 4.1, 19.65], [-4.919, 9.45, 19.654], [-3.243, 6.769, 19.652], [-1.574, 4.098, 19.651], [0.095, 1.425, 19.655], [-6.257, 6.773, 19.652], [-0.567, 12.124, 19.65], [-1.452, 2.322, 20.941], [-3.796, 15.705, 20.933], [-2.118, 13.019, 20.928], [-0.444, 10.347, 20.94], [1.226, 7.675, 20.937], [-5.132, 13.024, 20.929], [-3.456, 10.345, 20.932], [-1.78, 7.668, 20.936], [-0.11, 4.993, 20.934], [-6.471, 10.35, 20.932], [-4.795, 7.669, 20.933], [-3.118, 4.989, 20.934]]}, "structure_relaxed_in_r2scan": {"lattice_angstrom": [[4.015, 8.029, 0.0], [-8.029, 8.029, 0.0], [5.176, 0.328, 39.265]], "species": ["Ta", "Ta", "Ta", "Ta", "Ta", "Ta", "Ta", "Ta", "Ta", "Ta", "Ta", "Ta", "C", "C", "C", "C", "C", "C", "C", "C", "C", "C", "C", "C", "Ta", "Ta", "Ta", "Ta", "Ta", "Ta", "Ta", "Ta", "Ta", "Ta", "Ta", "Ta", "As", "As", "As", "As", "As", "As", "As", "As", "Al", "Al", "Al", "Al", "Al", "Al", "As", "As", "As", "As", "As", "As", "Ga", "Ga", "Ga", "Ga", "Ga", "Ga", "As", "As", "As", "As", "As", "As", "Al", "Al", "Al", "Al", "Al", "Al", "As", "As", "As", "As", "As", "As", "Ga", "Ga", "Ga", "Ga", "Ga", "Ga", "As", "As", "As", "As", "As", "As", "Al", "Al", "Al", "Al", "Al", "Al", "As", "As", "As", "As", "As", "As", "Ga", "Ga", "Ga", "Ga", "Ga", "Ga", "As", "As", "As", "As", "As", "As", "Al", "Al", "Al", "Al", "Al", "Al", "As", "As", "As", "As", "As", "As", "Ga", "Ga", "Ga", "Ga", "Ga", "Ga", "As", "As", "As", "As", "As", "As", "Ta", "Ta", "Ta", "Ta", "Ta", "Ta", "Ta", "Ta", "Ta", "Ta", "Ta", "Ta", "C", "C", "C", "C", "C", "C", "C", "C", "C", "C", "C", "C", "Ta", "Ta", "Ta", "Ta", "Ta", "Ta", "Ta", "Ta", "Ta", "Ta", "Ta", "Ta", "Ta", "Ta", "Ta", "Ta", "Ta", "Ta", "Ta", "Ta", "Ta", "Ta", "Ta", "Ta", "C", "C", "C", "C", "C", "C", "C", "C", "C", "C", "C", "C", "Ta", "Ta", "Ta", "Ta", "Ta", "Ta", "Ta", "Ta", "Ta", "Ta", "Ta", "Ta"], "cartesian_positions_angstrom": [[-0.727, 5.585, -15.924], [2.29, 5.559, -15.914], [-3.732, 5.591, -15.905], [3.639, 8.263, -15.909], [0.609, 8.265, -15.899], [-2.724, 13.595, -15.897], [-2.066, 2.883, -15.895], [-5.393, 8.266, -15.885], [-2.4, 8.274, -15.873], [0.944, 2.884, -15.879], [-1.056, 10.916, -15.873], [-4.067, 10.918, -15.859], [0.728, 6.465, -14.672], [-0.594, 3.817, -14.671], [-4.275, 14.478, -14.672], [-2.278, 6.494, -14.635], [-3.609, 3.814, -14.656], [-5.279, 6.476, -14.639], [-5.616, 11.821, -14.626], [-2.599, 11.83, -14.614], [2.082, 9.153, -14.625], [-6.956, 9.166, -14.6], [-0.926, 9.178, -14.589], [-3.947, 9.185, -14.575], [2.208, 7.35, -13.469], [-2.138, 4.713, -13.42], [0.855, 4.693, -13.376], [-6.853, 7.382, -13.425], [-0.796, 7.418, -13.386], [-1.119, 12.734, -13.36], [-3.841, 7.433, -13.364], [-4.157, 12.718, -13.319], [-0.495, 2.052, -13.32], [0.578, 10.086, -13.309], [-5.506, 10.085, -13.304], [-2.465, 10.094, -13.298], [3.672, 8.122, -11.402], [0.732, 8.033, -11.35], [-3.554, 3.978, -11.308], [-0.596, 3.982, -11.307], [-2.318, 7.942, -11.267], [-5.441, 7.951, -11.267], [-2.575, 12.083, -11.23], [-5.681, 12.123, -11.217], [1.969, 10.081, -10.304], [-2.033, 5.78, -10.02], [2.03, 6.232, -9.991], [-2.078, 10.027, -9.904], [-5.953, 10.025, -9.912], [-5.999, 6.01, -9.801], [-0.064, 1.987, -8.614], [-0.01, 6.013, -8.562], [0.04, 10.017, -8.59], [-3.963, 5.951, -8.458], [-4.041, 14.129, -8.477], [-4.021, 10.018, -8.43], [-0.002, 3.981, -7.15], [-0.009, 8.033, -7.134], [-0.001, 11.959, -7.076], [-0.007, 0.075, -7.071], [-4.007, 7.99, -7.047], [-4.03, 12.071, -7.07], [-2.012, 12.043, -5.667], [-6.028, 8.03, -5.659], [1.982, 4.015, -5.68], [1.988, 8.035, -5.676], [-1.994, 4.003, -5.68], [-1.988, 8.025, -5.666], [-2.007, 10.037, -4.256], [-6.022, 6.022, -4.256], [-6.022, 10.037, -4.256], [2.007, 6.022, -4.256], [2.007, 10.037, -4.256], [-2.007, 6.022, -4.256], [0.0, 10.037, -2.844], [-4.015, 6.022, -2.844], [-4.015, 10.037, -2.844], [-4.015, 14.051, -2.844], [0.0, 2.007, -2.844], [0.0, 6.022, -2.844], [0.0, 12.044, -1.422], [-4.015, 8.029, -1.422], [-4.015, 12.044, -1.422], [0.0, 0.0, -1.422], [0.0, 4.015, -1.422], [0.0, 8.029, -1.422], [-2.007, 12.044, 0.0], [-6.022, 8.029, 0.0], [2.007, 4.015, 0.0], [2.007, 8.029, 0.0], [-2.007, 4.015, 0.0], [-2.007, 8.029, 0.0], [-2.007, 10.037, 1.411], [-6.022, 6.022, 1.411], [-6.022, 10.037, 1.411], [2.007, 6.022, 1.411], [2.007, 10.037, 1.411], [-2.007, 6.022, 1.411], [0.0, 10.037, 2.822], [-4.015, 6.022, 2.822], [-4.015, 10.037, 2.822], [-4.015, 14.051, 2.822], [0.0, 2.007, 2.822], [0.0, 6.022, 2.822], [0.0, 12.044, 4.245], [-4.015, 8.029, 4.245], [-4.015, 12.044, 4.245], [0.0, 0.0, 4.245], [0.0, 4.015, 4.245], [0.0, 8.029, 4.245], [-2.013, 12.098, 5.652], [-6.023, 8.046, 5.675], [1.996, 3.988, 5.697], [2.006, 8.033, 5.658], [-1.991, 3.934, 5.66], [-2.01, 8.061, 5.645], [-2.001, 5.993, 6.943], [-2.024, 10.098, 7.033], [2.108, 6.032, 7.065], [-2.133, 14.088, 7.11], [-6.037, 10.01, 7.158], [-1.964, 1.951, 7.16], [-3.986, 6.042, 8.334], [-0.014, 6.05, 8.332], [-0.031, 10.138, 8.473], [-3.983, 10.18, 8.524], [-4.059, 14.395, 8.584], [0.016, 1.894, 8.71], [-3.788, 8.062, 9.673], [-0.16, 8.06, 9.685], [-0.033, 4.084, 9.764], [-4.059, 12.337, 9.806], [-4.052, 4.144, 9.889], [-0.006, 0.993, 11.117], [-2.074, 12.346, 11.282], [-1.966, 4.162, 11.27], [-1.964, 7.711, 11.348], [1.901, 4.198, 11.315], [1.434, 7.634, 11.419], [-5.338, 7.63, 11.442], [-0.106, 3.169, 13.256], [-1.816, 5.83, 13.327], [-4.875, 5.809, 13.362], [1.259, 5.828, 13.367], [-0.43, 8.501, 13.367], [-3.789, 13.804, 13.397], [-3.488, 8.492, 13.38], [-3.103, 3.132, 13.387], [-5.149, 11.139, 13.422], [2.61, 8.523, 13.425], [-6.509, 8.522, 13.433], [-2.134, 11.117, 13.454], [-0.325, 6.732, 14.597], [-3.353, 6.712, 14.604], [-6.367, 6.706, 14.65], [2.704, 6.718, 14.638], [-1.666, 4.038, 14.619], [1.359, 4.021, 14.636], [-0.662, 12.046, 14.639], [-3.673, 12.066, 14.658], [1.033, 9.399, 14.656], [-1.996, 9.351, 14.668], [-5.028, 9.385, 14.691], [0.01, 1.419, 14.681], [-0.198, 4.958, 15.863], [-3.222, 4.945, 15.886], [-1.876, 7.593, 15.889], [-5.217, 12.973, 15.911], [-4.896, 7.605, 15.906], [1.141, 7.616, 15.898], [-2.209, 12.962, 15.918], [-1.535, 2.294, 15.91], [-0.536, 10.276, 15.915], [-3.886, 15.645, 15.922], [-3.546, 10.28, 15.927], [-6.56, 10.312, 15.941], [2.671, 8.545, 18.369], [-3.684, 13.899, 18.38], [-2.011, 11.218, 18.374], [-0.341, 8.538, 18.368], [1.331, 5.868, 18.369], [-5.023, 11.219, 18.374], [-3.348, 8.539, 18.373], [-1.672, 5.864, 18.366], [-0.008, 3.193, 18.37], [-6.36, 8.544, 18.376], [-4.683, 5.868, 18.378], [-3.019, 3.187, 18.37], [1.122, 9.445, 19.643], [2.793, 6.772, 19.64], [-3.561, 12.122, 19.643], [-1.886, 9.443, 19.645], [-0.216, 6.769, 19.64], [1.456, 4.094, 19.64], [-4.898, 9.445, 19.645], [-3.224, 6.767, 19.642], [-1.552, 4.091, 19.639], [0.118, 1.418, 19.644], [-6.238, 6.77, 19.643], [-0.549, 12.12, 19.644], [-1.432, 2.323, 20.918], [-3.777, 15.707, 20.912], [-2.097, 13.024, 20.91], [-0.428, 10.351, 20.916], [1.246, 7.678, 20.91], [-5.11, 13.03, 20.914], [-3.438, 10.351, 20.908], [-1.763, 7.671, 20.91], [-0.091, 4.998, 20.916], [-6.451, 10.353, 20.907], [-4.778, 7.673, 20.913], [-3.099, 4.992, 20.909]]}}], "notes_on_the_results": {"notes": ["in cells 1 and 2 the two interfaces together are rich in the semiconductor's anions, as the search could choose among a face's endings and add atoms; a real contact with fewer to draw on could have another barrier", "the search could add or remove atoms at the chemical potentials given, as if from a reservoir, and the interface energy includes what that gained; had the two crystals been their only source, with pure elements left over or the alloy's proportions shifted, the same cells would give 1.63 J/m², or less if those elements reacted in turn", "along (001) this ordered alloy is a stack of pure planes, and the search tried only three of each face's four endings, so which parent compound's layer meets the contact, and a surplus of up to a plane, may come from that limit or from only a slight preference"]}, "run_times": ["structure search with the learned potential PET-MAD, 4 runs (101 to 212 atoms): 642 to 959 s each on 16 vCPUs (AMD EPYC).", "r²SCAN relaxation in our DFT code (168 atoms): 299 s on 16 vCPUs (Intel Xeon).", "r²SCAN single point in our DFT code (168 atoms): 1,372 s on 16 vCPUs (Intel Xeon).", "r²SCAN relaxation in our DFT code (212 atoms): 317 s on 60 vCPUs (AMD EPYC).", "r²SCAN single point in our DFT code (212 atoms): 967 s on 60 vCPUs (Intel Xeon)."]}